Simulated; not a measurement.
{"material": "amorphous Y₀.₆Hf₀.₄O₁.₇ on GaN", "family": "amorphous insulators on GaN and silicon carbide", "design": {"channel": "GaN", "host": "Y", "guest": "Hf", "share": 0.4, "nitrogen": 0}, "what": "one cell of amorphous Y₀.₆Hf₀.₄O₁.₇", "formula": "Hf15Y22O63", "method": "Quenched from the melt with the learned potential PET-MAD, which also gave the vibrations, and relaxed with its cell in r²SCAN (our DFT code). The gap with vibrations is from one snapshot, so its difference from the gap at rest is noisy. A gap is at Γ. It passes over one filled level for every 20 anions, and up to as many empty ones that are spread over fewer than ten atoms. The optical permittivity is from r²SCAN in VASP.", "check_against_measurements": {"summary": "Barriers for holes were compared with 18 photoemission values from three groups, mostly of simple oxides on GaN. A change of insulator within one group's values was 0.63 eV off, against 1.03 eV for predicting no change, but among the metal oxides alone it was hardly better than predicting no change. Barriers for electrons failed the same check (1.6 eV off, no better than no change), and oxynitrides, the interface's own dipole and the other properties are unchecked.", "properties": {"barrier for holes": {"bar": "missed, with an error in a change of 0.63 eV, where 0.5 was allowed and predicting no change gives 1.03", "least_change_taken_as_resolved": "0.65 eV"}}, "failed": {"barrier for electrons": "an error in a change of 1.63 eV, against a bar of 0.50 and 1.60 for predicting no change"}}, "known_limit": "Against 12 measured cases on GaN and SiC, ten of this method's conduction edges were within about 0.8 eV, as often high as low. MgO's was about 3 eV too low, and that of an oxide of Al and Ti 1.5 eV too high. So a change in the barrier for electrons between insulators was no better than predicting none.", "caveats": ["By our own rule, a cell is partly crystallised if its cations' strongest Bragg peak is over half a perfect crystal's. Glassy ones have 0.15 to 0.4 of it, and some lie between.", "The hybrid's gaps of these glasses can miss those of real films by about 2 eV either way. Silica's is 9.9 eV against a measured 8.9 (Afanas'ev and Stesmans, 2000), and MgO's barriers on GaN are 2.3 eV for holes and 0.1 for electrons, against a measured 1.2 and 2.8 (Supardan and colleagues, 2019)."], "quench_ps": 13.8, "partly_crystallised": false, "density_g_cm3": 6.708, "optical_permittivity_zz": 3.956, "gap_ev": {"r2scan": 4.651, "hse06": 5.651, "dielectric_dependent_pbe0": 6.419, "dielectric_dependent_pbe0_with_vibrations": 6.262}, "cations": {"Hf": {"anions_around": 6.2, "median_bond_angstrom": 2.094}, "Y": {"anions_around": 6.727, "median_bond_angstrom": 2.308}}, "largest_force_left_ev_angstrom": 0.028, "structure_from_learned_potential": {"lattice_angstrom": [[11.187, 0.0, 0.0], [0.0, 11.187, 0.0], [0.0, 0.0, 11.187]], "sites_fractional": [["Hf", 0.6951, 0.7237, 0.0222], ["O", 0.1957, 0.0259, 0.7659], ["O", 0.8775, 0.7447, 0.1889], ["Y", 0.4483, 0.717, 0.4629], ["Hf", 0.5228, 0.331, 0.7096], ["Y", 0.4698, 0.5964, 0.1468], ["Y", 0.234, 0.4727, 0.9282], ["Y", 0.9951, 0.2691, 0.04], ["O", 0.8872, 0.4566, 0.8479], ["O", 0.8962, 0.2131, 0.6455], ["O", 0.7983, 0.5159, 0.112], ["Y", 0.4704, 0.938, 0.1729], ["O", 0.3214, 0.3225, 0.016], ["O", 0.0529, 0.4378, 0.1219], ["O", 0.7462, 0.3947, 0.3641], ["Y", 0.7188, 0.425, 0.9326], ["Y", 0.7477, 0.8819, 0.2724], ["O", 0.8848, 0.4497, 0.562], ["Hf", 0.4765, 0.4168, 0.3742], ["Y", 0.0058, 0.3535, 0.7182], ["O", 0.535, 0.0243, 0.6256], ["O", 0.3478, 0.6496, 0.6184], ["O", 0.3757, 0.569, 0.3324], ["O", 0.6407, 0.2742, 0.8334], ["Y", 0.8932, 0.8477, 0.5628], ["Hf", 0.9616, 0.5966, 0.0943], ["O", 0.3061, 0.339, 0.3072], ["O", 0.1506, 0.4743, 0.4547], ["Y", 0.7547, 0.5822, 0.2983], ["Hf", 0.1802, 0.0295, 0.1195], ["Hf", 0.0095, 0.5717, 0.5092], ["O", 0.6158, 0.4943, 0.7313], ["Y", 0.1908, 0.4991, 0.2599], ["O", 0.656, 0.2505, 0.5876], ["Hf", 0.0463, 0.9791, 0.8616], ["Hf", 0.7294, 0.0661, 0.0209], ["O", 0.9165, 0.9226, 0.3741], ["Hf", 0.3572, 0.0328, 0.6588], ["O", 0.7571, 0.9452, 0.6559], ["O", 0.6236, 0.7673, 0.8651], ["Hf", 0.8215, 0.2901, 0.4927], ["O", 0.84, 0.0524, 0.1743], ["O", 0.388, 0.7839, 0.0855], ["O", 0.9782, 0.26, 0.4013], ["O", 0.9689, 0.5828, 0.3292], ["Y", 0.1807, 0.2437, 0.4466], ["Y", 0.4839, 0.6336, 0.7959], ["O", 0.2842, 0.8888, 0.5562], ["O", 0.3337, 0.0716, 0.0331], ["O", 0.5286, 0.2431, 0.3334], ["O", 0.5825, 0.5778, 0.9803], ["O", 0.0304, 0.8343, 0.7508], ["Y", 0.4064, 0.2316, 0.1599], ["O", 0.6286, 0.7054, 0.1985], ["O", 0.1043, 0.0632, 0.4292], ["Y", 0.9589, 0.6429, 0.8064], ["Hf", 0.2281, 0.7307, 0.033], ["O", 0.1342, 0.907, 0.2528], ["O", 0.343, 0.1035, 0.489], ["O", 0.2883, 0.562, 0.0912], ["O", 0.8808, 0.6689, 0.6321], ["O", 0.4375, 0.3783, 0.5464], ["O", 0.7798, 0.7349, 0.4285], ["O", 0.2937, 0.6753, 0.8705], ["O", 0.5853, 0.1313, 0.1146], ["O", 0.7733, 0.1455, 0.3848], ["Y", 0.7474, 0.1299, 0.7371], ["O", 0.5859, 0.5625, 0.4302], ["Hf", 0.9542, 0.0969, 0.3225], ["Hf", 0.257, 0.963, 0.3935], ["O", 0.8573, 0.6926, 0.962], ["Hf", 0.0158, 0.7752, 0.3048], ["O", 0.5804, 0.7366, 0.6296], ["Y", 0.2737, 0.4677, 0.6163], ["O", 0.8843, 0.0583, 0.8876], ["O", 0.0623, 0.7474, 0.4791], ["O", 0.109, 0.3263, 0.8822], ["Y", 0.2672, 0.1906, 0.884], ["O", 0.1727, 0.2974, 0.6293], ["O", 0.13, 0.8865, 0.9976], ["Y", 0.7058, 0.5929, 0.5851], ["O", 0.0973, 0.5505, 0.6845], ["O", 0.6441, 0.0178, 0.8666], ["O", 0.0721, 0.1574, 0.1948], ["O", 0.6736, 0.8992, 0.0804], ["O", 0.5441, 0.4173, 0.1944], ["O", 0.1037, 0.1137, 0.9748], ["O", 0.1141, 0.6824, 0.1798], ["Hf", 0.5969, 0.8923, 0.7381], ["O", 0.3825, 0.4432, 0.7858], ["O", 0.4033, 0.1904, 0.7419], ["Y", 0.695, 0.2716, 0.2219], ["O", 0.3746, 0.8403, 0.3324], ["O", 0.585, 0.9569, 0.3325], ["O", 0.3168, 0.0645, 0.25], ["Y", 0.5738, 0.1046, 0.4547], ["O", 0.4091, 0.8799, 0.7566], ["O", 0.0845, 0.6189, 0.9572], ["Y", 0.2322, 0.781, 0.7067], ["O", 0.7926, 0.2575, 0.0415]]}, "structure_after_r2scan": {"lattice_angstrom": [[10.926, 0.094, 0.067], [0.094, 11.243, -0.083], [0.067, -0.083, 11.371]], "sites_fractional": [["Hf", 0.681, 0.7302, 0.0157], ["O", 0.1925, 0.0254, 0.7626], ["O", 0.8742, 0.7336, 0.1881], ["Y", 0.4395, 0.726, 0.4701], ["Hf", 0.5271, 0.334, 0.7096], ["Y", 0.4647, 0.6079, 0.1594], ["Y", 0.2385, 0.464, 0.935], ["Y", 0.9993, 0.2701, 0.034], ["O", 0.8958, 0.4466, 0.856], ["O", 0.9004, 0.2131, 0.6412], ["O", 0.8099, 0.4858, 0.1264], ["Y", 0.4667, 0.9373, 0.1709], ["O", 0.3325, 0.3142, 0.0163], ["O", 0.0679, 0.434, 0.113], ["O", 0.7295, 0.4015, 0.3831], ["Y", 0.7219, 0.4273, 0.9392], ["Y", 0.7457, 0.8833, 0.2623], ["O", 0.8836, 0.4487, 0.5639], ["Hf", 0.4801, 0.4259, 0.3754], ["Y", 0.0122, 0.3495, 0.7182], ["O", 0.5332, 0.0147, 0.6112], ["O", 0.3468, 0.6512, 0.625], ["O", 0.3677, 0.5729, 0.3369], ["O", 0.6453, 0.281, 0.8333], ["Y", 0.8929, 0.8452, 0.5607], ["Hf", 0.9606, 0.5869, 0.0945], ["O", 0.3067, 0.3429, 0.3068], ["O", 0.1527, 0.4717, 0.458], ["Y", 0.7482, 0.5809, 0.295], ["Hf", 0.1765, 0.0237, 0.1213], ["Hf", 0.0077, 0.5704, 0.51], ["O", 0.6202, 0.4966, 0.728], ["Y", 0.1867, 0.5015, 0.2639], ["O", 0.6561, 0.2434, 0.5906], ["Hf", 0.0479, 0.9793, 0.8641], ["Hf", 0.7276, 0.0716, 0.0208], ["O", 0.9093, 0.9207, 0.3729], ["Hf", 0.3552, 0.039, 0.65], ["O", 0.7615, 0.9477, 0.66], ["O", 0.6158, 0.7719, 0.8618], ["Hf", 0.8214, 0.2903, 0.4947], ["O", 0.8416, 0.0422, 0.1699], ["O", 0.3845, 0.7856, 0.0839], ["O", 0.976, 0.2618, 0.3945], ["O", 0.9778, 0.5744, 0.328], ["Y", 0.1801, 0.2466, 0.4415], ["Y", 0.484, 0.6331, 0.7942], ["O", 0.2869, 0.8876, 0.5514], ["O", 0.3391, 0.0613, 0.0412], ["O", 0.529, 0.2514, 0.3288], ["O", 0.5777, 0.5821, 0.9847], ["O", 0.0322, 0.8285, 0.7616], ["Y", 0.4025, 0.2271, 0.1678], ["O", 0.6282, 0.7149, 0.195], ["O", 0.0982, 0.0638, 0.4304], ["Y", 0.9573, 0.6391, 0.8076], ["Hf", 0.2245, 0.7266, 0.0302], ["O", 0.1259, 0.9064, 0.254], ["O", 0.3418, 0.1039, 0.4829], ["O", 0.2907, 0.5617, 0.0914], ["O", 0.8775, 0.671, 0.6367], ["O", 0.4479, 0.3868, 0.5463], ["O", 0.7972, 0.7232, 0.4264], ["O", 0.2922, 0.6777, 0.8693], ["O", 0.5872, 0.1438, 0.1167], ["O", 0.7722, 0.152, 0.3785], ["Y", 0.7522, 0.1317, 0.7385], ["O", 0.5803, 0.5815, 0.4267], ["Hf", 0.9517, 0.094, 0.3193], ["Hf", 0.253, 0.9619, 0.3919], ["O", 0.8407, 0.6658, 0.9651], ["Hf", 0.0099, 0.768, 0.3066], ["O", 0.5815, 0.7399, 0.6311], ["Y", 0.2743, 0.469, 0.6185], ["O", 0.8857, 0.0646, 0.887], ["O", 0.0637, 0.7438, 0.4771], ["O", 0.1218, 0.3159, 0.8771], ["Y", 0.2819, 0.1782, 0.8914], ["O", 0.1787, 0.2963, 0.6212], ["O", 0.1262, 0.8843, 0.9994], ["Y", 0.7051, 0.5907, 0.579], ["O", 0.0906, 0.543, 0.6834], ["O", 0.6424, 0.0231, 0.8655], ["O", 0.0687, 0.1566, 0.1921], ["O", 0.6663, 0.9056, 0.0761], ["O", 0.56, 0.4391, 0.2063], ["O", 0.1097, 0.1096, 0.9768], ["O", 0.1113, 0.6812, 0.1778], ["Hf", 0.5956, 0.8971, 0.7365], ["O", 0.3834, 0.4439, 0.786], ["O", 0.4079, 0.1904, 0.7371], ["Y", 0.7003, 0.2857, 0.2222], ["O", 0.3733, 0.8383, 0.3274], ["O", 0.5831, 0.9646, 0.3273], ["O", 0.3106, 0.0641, 0.2531], ["Y", 0.571, 0.1113, 0.4492], ["O", 0.4053, 0.8928, 0.7569], ["O", 0.0823, 0.6149, 0.9575], ["Y", 0.2358, 0.7912, 0.7122], ["O", 0.7942, 0.2538, 0.0411]]}, "run_times": ["r²SCAN and HSE06 on the channel's crystal in our DFT code (4 atoms): 11 s on 16 vCPUs (Intel Xeon).", "melt, quench and vibrations of the glass with PET-MAD, 6 runs (100 atoms): 817 to 2,435 s each on 4 vCPUs (AMD EPYC, Intel Xeon).", "r²SCAN relaxation of the glass in our DFT code, 6 runs (100 atoms): 162 to 617 s each on 16 vCPUs (AMD EPYC, Intel Xeon).", "levels of the glass in our DFT code, once with HSE06 and twice with dielectric-dependent PBE0, 6 runs (100 atoms): 438 to 1,400 s each on 16 vCPUs (AMD EPYC, Intel Xeon).", "melt and quench of the insulator on the channel with PET-MAD, 10 runs (285 atoms): 632 to 1,278 s each on 16 vCPUs (AMD EPYC, Intel Xeon).", "r²SCAN relaxation of the stack in our DFT code, 10 runs (375 atoms): 491 to 1,582 s each on 16 vCPUs (AMD EPYC, Intel Xeon)."]}